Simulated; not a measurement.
{"formula": "Li6Sr3Ta2O11", "space_group": "Pmma", "property": "phonon spectrum", "method": {"name": "harmonic phonons by finite displacements in r²SCAN", "program": "The DFT code for the forces and phonopy 4.13 for the interpolation, with our own scripts for the force constants and sums", "known_error": "In our tests of r²SCAN on insulators without moments, the highest optical frequency at Γ, without any longitudinal shift, was typically 1.3% from the measured one (91 crystals) and the entropy at 298 K 1.2% (62), with nine in ten within about 6 and 4%, but one soft polar mode was 30% too low."}, "notes": ["The force constants are from frozen waves at 8 distinct wavevectors, on a superlattice that is at least 11 Å across.", "The LO–TO splitting is from Born charges and ε∞ found by perturbation theory with r²SCAN.", "The optical frequencies at Γ are without the shift of the longitudinal modes.", "The sums over the modes are given whether or not the crystal survives to each temperature, and leave out anharmonicity and thermal expansion.", "An instability between the calculated wavevectors could be missed, as could a weak one to a uniform strain.", "The Debye temperature is that of a Debye spectrum with the same mean frequency, and can lie far from the usual one, which rests on the sound waves.", "The dispersion's lines are in the reciprocal axes of the conventional cell, and run from Γ up to the wave that doubles the primitive cell. A point with * is interpolated, which is least sure for the lowest branches, and can make a real mode imaginary. At ζ = 0 the longitudinal modes have their shift for that direction. Only the lowest and the highest modes are listed, and … stands for the rest.", "Wavevectors q are in the reciprocal axes of the conventional cell.", "The values leave out spin–orbit coupling.", "The remaining notes are on the crystal's structure and ground state.", "In a wide-gap oxide of Ti, V, Nb, Ta, Mo or W, the gap in r²SCAN is typically 0 to 15% below the measured edge of absorption, by our tests."], "values": {"has_imaginary_modes": false, "highest_frequency_cm-1": 832, "optical_frequencies_at_gamma_cm-1": [63, 88, 95, 98, 101, 101, 103, 109, 113, 124, 125, 127, 127, 135, 135, 136, 137, 141, 145, 148, 148, 151, 156, 156, 157, 160, 175, 183, 184, 188, 206, 209, 215, 221, 224, 228, 228, 239, 243, 245, 249, 253, 258, 262, 262, 266, 270, 272, 279, 283, 290, 290, 297, 301, 309, 310, 313, 314, 315, 318, 318, 327, 330, 336, 337, 340, 341, 356, 366, 370, 377, 377, 378, 382, 386, 386, 390, 397, 399, 402, 405, 409, 410, 410, 433, 434, 436, 437, 441, 459, 461, 463, 466, 472, 472, 479, 487, 499, 499, 503, 505, 505, 512, 516, 521, 528, 534, 545, 546, 560, 562, 567, 572, 587, 593, 597, 615, 627, 629, 629, 666, 688, 692, 693, 699, 754, 755, 805, 805], "highest_longitudinal_frequency_at_gamma_cm-1": 825, "frequencies_at_zone_boundary_cm-1": {"q = (1/2, 0, 0)": [48, 48, 51, 51, 81, 81, 101, 101, 108, 108, 111, 111, 122, 122, 125, 125, 131, 131, 137, 137, 142, 142, 150, 150, 154, 154, 167, 167, 186, 186, 190, 190, 191, 191, 197, 197, 213, 213, 235, 235, 239, 239, 251, 251, 258, 258, 275, 275, 275, 275, 276, 276, 281, 281, 284, 284, 306, 306, 310, 310, 315, 315, 330, 330, 335, 335, 337, 337, 345, 345, 364, 364, 368, 368, 382, 382, 384, 384, 391, 391, 405, 405, 406, 406, 410, 410, 414, 414, 445, 445, 446, 446, 465, 465, 466, 466, 475, 475, 494, 494, 499, 499, 501, 501, 515, 515, 523, 523, 533, 533, 536, 536, 576, 576, 582, 582, 587, 587, 625, 625, 628, 628, 676, 676, 693, 693, 695, 695, 755, 755, 805, 805], "q = (0, 1/2, 0)": [51, 55, 58, 64, 84, 93, 99, 100, 101, 102, 105, 106, 117, 124, 130, 135, 138, 139, 140, 143, 146, 147, 149, 151, 157, 158, 161, 163, 167, 173, 179, 182, 198, 202, 208, 213, 214, 223, 229, 231, 237, 240, 244, 254, 257, 264, 266, 266, 269, 270, 276, 278, 278, 281, 284, 292, 293, 300, 308, 308, 309, 311, 316, 325, 329, 329, 331, 334, 340, 346, 348, 362, 371, 371, 377, 379, 382, 390, 392, 400, 405, 405, 409, 410, 412, 415, 425, 441, 445, 448, 454, 457, 459, 459, 461, 462, 468, 476, 481, 491, 497, 506, 506, 508, 512, 513, 517, 522, 522, 524, 549, 558, 558, 561, 562, 577, 595, 599, 599, 605, 634, 636, 642, 648, 693, 702, 717, 746, 754, 763, 804, 805], "q = (1/2, 1/2, 0)": [66, 66, 75, 75, 82, 82, 83, 83, 113, 113, 119, 119, 120, 120, 124, 124, 138, 138, 142, 142, 147, 147, 148, 148, 161, 161, 164, 164, 175, 175, 182, 182, 194, 194, 205, 205, 208, 208, 241, 241, 241, 241, 257, 257, 261, 261, 266, 266, 269, 269, 274, 274, 278, 278, 286, 286, 293, 293, 310, 310, 311, 311, 322, 322, 332, 332, 339, 339, 349, 349, 355, 355, 362, 362, 368, 368, 397, 397, 397, 397, 403, 403, 407, 407, 408, 408, 433, 433, 443, 443, 454, 454, 460, 460, 469, 469, 470, 470, 500, 500, 505, 505, 506, 506, 511, 511, 527, 527, 529, 529, 537, 537, 548, 548, 576, 576, 597, 597, 602, 602, 638, 638, 643, 643, 697, 697, 732, 732, 755, 755, 804, 804], "q = (0, 0, 1/2)": [70, 72, 77, 78, 96, 100, 100, 102, 102, 108, 111, 113, 114, 121, 124, 126, 130, 135, 137, 139, 146, 147, 151, 159, 160, 161, 162, 166, 176, 182, 186, 187, 190, 190, 191, 213, 214, 218, 218, 222, 226, 232, 251, 253, 255, 266, 266, 269, 269, 274, 276, 283, 287, 288, 293, 296, 296, 300, 304, 310, 318, 322, 322, 325, 331, 334, 341, 346, 346, 348, 351, 355, 359, 374, 376, 378, 379, 380, 381, 388, 398, 400, 404, 405, 407, 412, 418, 420, 422, 439, 440, 440, 442, 448, 461, 478, 478, 480, 484, 488, 488, 495, 496, 505, 510, 512, 521, 530, 535, 544, 546, 555, 555, 565, 570, 571, 594, 598, 606, 608, 627, 640, 644, 648, 677, 681, 727, 750, 754, 763, 816, 832], "q = (0, 1/2, 1/2)": [76, 84, 86, 86, 87, 90, 99, 104, 107, 112, 112, 115, 120, 130, 131, 132, 137, 142, 143, 145, 150, 153, 155, 156, 156, 159, 162, 166, 167, 173, 185, 186, 187, 193, 196, 198, 209, 218, 223, 226, 239, 248, 248, 251, 256, 258, 259, 265, 275, 276, 278, 279, 284, 284, 289, 292, 296, 298, 303, 309, 309, 311, 318, 330, 330, 333, 333, 341, 343, 344, 351, 363, 368, 369, 373, 373, 376, 380, 392, 392, 392, 401, 403, 407, 408, 415, 415, 424, 431, 434, 440, 445, 446, 446, 457, 473, 474, 481, 484, 487, 487, 503, 506, 510, 517, 519, 520, 534, 534, 541, 549, 556, 557, 563, 566, 567, 577, 581, 591, 597, 633, 633, 657, 658, 701, 707, 721, 731, 750, 763, 816, 826], "q = (1/2, 0, 1/2)": [76, 76, 85, 85, 93, 93, 102, 102, 107, 107, 115, 115, 123, 123, 127, 127, 129, 129, 134, 134, 143, 143, 150, 150, 154, 154, 173, 173, 178, 178, 187, 187, 190, 190, 199, 199, 210, 210, 224, 224, 238, 238, 256, 256, 257, 257, 272, 272, 274, 274, 275, 275, 285, 285, 293, 293, 298, 298, 306, 306, 316, 316, 330, 330, 331, 331, 337, 337, 347, 347, 361, 361, 362, 362, 375, 375, 380, 380, 383, 383, 395, 395, 404, 404, 414, 414, 416, 416, 435, 435, 442, 442, 455, 455, 466, 466, 468, 468, 491, 491, 492, 492, 504, 504, 518, 518, 527, 527, 530, 530, 546, 546, 553, 553, 586, 586, 587, 587, 612, 612, 631, 631, 644, 644, 678, 678, 741, 741, 758, 758, 823, 823], "q = (1/2, 1/2, 1/2)": [76, 76, 88, 88, 93, 93, 103, 103, 113, 113, 118, 118, 125, 125, 130, 130, 130, 130, 147, 147, 150, 150, 151, 151, 158, 158, 167, 167, 175, 175, 186, 186, 192, 192, 195, 195, 207, 207, 233, 233, 241, 241, 250, 250, 257, 257, 263, 263, 265, 265, 279, 279, 287, 287, 292, 292, 303, 303, 305, 305, 315, 315, 316, 316, 333, 333, 335, 335, 347, 347, 361, 361, 363, 363, 368, 368, 382, 382, 391, 391, 391, 391, 403, 403, 414, 414, 416, 416, 436, 436, 451, 451, 454, 454, 463, 463, 467, 467, 487, 487, 501, 501, 512, 512, 518, 518, 524, 524, 536, 536, 549, 549, 550, 550, 571, 571, 586, 586, 588, 588, 633, 633, 658, 658, 714, 714, 715, 715, 758, 758, 820, 820]}, "dispersion_cm-1": {"(ζ, 0, 0)": {"ζ = 0": [0, 0, 0, 64, 88, 95, 98, 101, 101, 105, 109, 113, 124, 125, 127, 127, 135, 136, "…", 699, 755, 755, 805, 805], "ζ = 1/4*": [25, 26, 45, 63, 75, 93, 96, 102, 103, 111, 113, 114, 123, 124, 124, "…", 697, 755, 755, 805, 805], "ζ = 1/2": [48, 48, 51, 51, 81, 81, 101, 101, 108, 108, 111, 111, 122, 122, 125, 125, 131, 131, 137, 137, 142, 142, 150, 150, 154, 154, 167, 167, 186, 186, "…", 676, 676, 693, 693, 695, 695, 755, 755, 805, 805]}, "(0, ζ, 0)": {"ζ = 0": [0, 0, 0, 63, 88, 95, 98, 101, 101, 103, 109, 113, 124, 125, 127, 130, 135, "…", 755, 755, 758, 805, 805], "ζ = 1/4*": [29, 31, 58, 65, 83, 86, 95, 98, 101, 102, 111, 117, 123, 124, 128, "…", 750, 754, 761, 804, 805], "ζ = 1/2": [51, 55, 58, 65, 84, 93, 99, 100, 101, 102, 105, 106, 117, 124, 130, "…", 746, 753, 763, 804, 805]}, "(0, 0, ζ)": {"ζ = 0": [0, 0, 0, 63, 88, 95, 98, 101, 101, 103, 109, 113, 124, 125, 127, 127, 135, 136, 137, "…", 755, 755, 761, 805, 825], "ζ = 1/4*": [41, 45, 75, 85, 86, 94, 96, 99, 104, 110, 112, 115, 120, 123, 127, "…", 752, 754, 763, 810, 828], "ζ = 1/2": [70, 72, 77, 78, 96, 100, 100, 102, 102, 108, 111, 113, 114, 121, 124, "…", 750, 754, 763, 816, 832]}}, "density_of_states": {"bin_width_cm-1": 50, "percent_of_modes": [0, 5, 12, 9, 6, 11, 10, 9, 8, 7, 8, 5, 3, 2, 2, 2, 2]}, "mean_frequency_cm-1": 353, "mean_frequency_by_element_cm-1": {"Li": 401, "Sr": 151, "Ta": 180, "O": 413}, "debye_temperature_of_the_mean_frequency_K": 677, "widest_gap_cm-1": 41, "branch_groups": [{"branches": 130, "range_cm-1": [0, 763], "kinetic_energy_percent": {"O": 49, "Li": 28, "Sr": 14}}, {"branches": 2, "range_cm-1": [804, 832], "kinetic_energy_percent": {"O": 89}}], "zero_point_energy_meV_per_atom": 65.6, "vibrational_free_energy_meV_per_atom": {"50 K": 65, "100 K": 64, "200 K": 56, "298 K": 40, "600 K": -46, "1000 K": -214}, "vibrational_entropy_J_per_K_mol_atoms": {"50 K": 1.1, "100 K": 4.4, "200 K": 12.2, "298 K": 19.1, "600 K": 34.1, "1000 K": 46.3}, "isochoric_heat_capacity_J_per_K_mol_atoms": {"50 K": 2.6, "100 K": 7.5, "200 K": 15.2, "298 K": 19.2, "600 K": 23.2, "1000 K": 24.3}, "isochoric_specific_heat_at_298_K_J_per_g_K": 0.502, "mean_on_site_force_constant_N_per_m": {"Li": 73, "Sr": 142, "Ta": 581, "O": 191}, "rms_displacement_along_one_axis_at_298_K_Å": {"Li": 0.113, "Sr": 0.076, "Ta": 0.061, "O": 0.085}, "rms_displacement_along_one_axis_at_0_K_Å": {"Li": 0.084, "Sr": 0.038, "Ta": 0.028, "O": 0.057}, "rms_displacement_by_axis_at_298_K_Å": {"Li": {"a": 0.129, "b": 0.098, "c": 0.108}, "Sr": {"a": 0.075, "b": 0.079, "c": 0.074}, "Ta": {"a": 0.062, "b": 0.059, "c": 0.061}, "O": {"a": 0.087, "b": 0.083, "c": 0.086}}}, "structure": {"cell": {"a": 10.566, "b": 8.329, "c": 5.816}, "sites": [["Li", "4g", 0, 0.3561, 0], ["Li", "4k", 0.25, 0.1457, 0.15], ["Li", "4k", 0.25, 0.315, 0.7813], ["Sr", "2e", 0.25, 0, 0.6166], ["Sr", "4h", 0, 0.2633, 0.5], ["Ta", "2a", 0, 0, 0], ["Ta", "2f", 0.25, 0.5, 0.2616], ["O", "2f", 0.25, 0.5, 0.9414], ["O", "4i", 0.1071, 0, 0.2813], ["O", "4j", 0.061, 0.5, 0.2511], ["O", "4k", 0.25, 0.3014, 0.4297], ["O", "8l", 0.1105, 0.1739, 0.8684]], "relaxed_in": "r²SCAN", "starting_structure": "a measured one from the Crystallography Open Database"}, "ground_state": {"method": "r²SCAN", "program": "dft", "energy_above_hull_meV_per_atom": 0, "magnetic_order": "none"}, "notes_on_the_results": {"notes": ["The zone's boundary is listed only where a wave doubles the cell. The softest mode there has 42% of its kinetic energy on Ta, 33% on Sr and 21% on O, and moves the atoms mostly along c. O moves furthest."]}, "run_times": {"this_property": ["r²SCAN single point (44 atoms, 32 k-points): 46 s on 4 vCPUs (AMD EPYC).", "r²SCAN single point, 178 runs: from 10 s (44 atoms, 32 k-points) to 53 s (88 atoms, 16 k-points) on 16 vCPUs (AMD EPYC), summing to 87 min.", "r²SCAN DFPT permittivity and Born charges with their ground state (44 atoms, 24 k-points, further k-points of its own for the field's response): 26 s on 16 vCPUs (AMD EPYC).", "phonopy, phonon spectrum and thermal properties from given force constants (44 atoms): 20 s on 4 vCPUs (Intel Xeon).", "phonopy, phonon density of states from given force constants (44 atoms): 3 s on 4 vCPUs (Intel Xeon).", "phonopy, phonon dispersion from given force constants (44 atoms): 2 s on 4 vCPUs (Intel Xeon).", "Together these used 23 vCPU-hours."]}}